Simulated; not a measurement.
{"formula": "Pd2As", "space_group": "P-62m", "property": "orbital make-up of the electronic states", "method": {"name": "r²SCAN, with Löwdin's projections of the states", "program": "our DFT code", "known_error": "In our tests on 61 crystals, our DFT code and VASP agreed within 0.05 eV on a centre and 1 point on a share nine times in ten, but another choice of orbitals often changes a share by 10 to 60% of itself, and typically moves a centre by 0.1 eV, or by 0.3 for an early metal's d and 0.7 for a metal's p."}, "notes": ["Our DFT code projects the states on free atoms' orbitals, made orthogonal by Löwdin's method, and our own script averages over energy, so counts and shares are approximate.", "A shell's centre is the mean energy of the middle 80% of its filled states, over all its element's atoms, and its marks are the means around their 10% and 90% points. Its count includes its share of the bonds, so a formally empty shell has one too.", "Energies are from the Fermi level, and states are counted down to −12 eV, or −17 for As 4s and As 4p. A shell may have gaps between its marks, so its centre is a mean and needn't be a level. Weight in a distant band can pull a mark far out, and the centre too.", "Densities of states are of both spins, and are converged to about 5%, except beside narrow peaks and in dips. Those at the Fermi level are averaged over about 0.1 eV, so beside a steep edge they take in its tail.", "The rest of the states lies in shells that aren't named, such as most elements' outer s, or in no orbital, as between the atoms. Most metals' empty p shells aren't projected on, so their neighbours' counts and shares take in part of that weight.", "The remaining notes are on the crystal's structure and ground state.", "A real form can lie above another if it is made at high pressure or temperature. DFT can also misrank two forms, as r²SCAN puts rutile above anatase, and hcp Co above bcc."], "caution": "The crystal's structure or ground state is in some doubt; see the notes after the results.", "values": {"filled_shells": {"Pd 4d": {"electrons_per_atom": 9.2, "centre_eV": -3.44, "lower_mark_eV": -5.7, "upper_mark_eV": -1.8}, "As 4s": {"electrons_per_atom": 1.7, "centre_eV": -12.04, "lower_mark_eV": -13.3, "upper_mark_eV": -3.9}, "As 4p": {"electrons_per_atom": 3.5, "centre_eV": -4.94, "lower_mark_eV": -6.9, "upper_mark_eV": -1.0}}, "states_at_the_fermi_level_per_eV_per_atom": 0.54, "mean_states_per_eV_per_atom_in_ranges_from_the_fermi_level": {"−1.5 to 0 eV": 0.38, "−0.3 to 0 eV": 0.55, "0 to 0.3 eV": 0.49, "0 to 1.5 eV": 0.47}, "shares_at_the_fermi_level_percent": {"Pd 4d": 49, "As 4p": 33, "As 4s": 8, "the rest": 9}, "states_at_the_fermi_level_per_eV_per_atom_of_its_element": {"Pd 4d": 0.4, "As 4s": 0.13, "As 4p": 0.54}}, "structure": {"cell": {"a": 6.662, "c": 3.663}, "sites": [["Pd", "3f", 0.3943, 0, 0], ["Pd", "3g", 0.7352, 0, 0.5], ["As", "1a", 0, 0, 0], ["As", "2d", "1/3", "2/3", 0.5]], "relaxed_in": "r²SCAN", "starting_structure": "a calculated one from the Materials Project"}, "ground_state": {"method": "r²SCAN", "program": "our DFT code", "energy_above_hull_meV_per_atom": 14, "magnetic_order": "none"}, "notes_on_the_results": {"notes": ["Within 1.5 eV of the Fermi level the density of states, per eV and atom and averaged over about 0.1 eV, is highest (0.66) at the lower end of that range. Within 1.5 eV of the Fermi level it is lowest (0.17) at −0.70 eV.", "The remaining notes are on the crystal's structure and ground state.", "Another structure of this formula, a measured one (COD 9012381) in space group Cmc2_1, lies 12 meV per atom below the crystal."]}, "run_times": {"this_property": ["Our DFT code, r²SCAN single point with density of states (9 atoms, 360 k-points, 2,592-point k-mesh for the density of states): 21 s on 16 vCPUs (AMD EPYC)."]}}